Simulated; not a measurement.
{"formula": "UAl3", "space_group": "Pm-3m", "property": "electric field gradients and quadrupole couplings", "method": {"name": "r²SCAN", "program": "dft", "known_error": "In our tests on 74 crystals, none a known magnet or with a U, 83 quadrupole couplings lay typically 10% from the measured ones, but small ones can be far off, and in four salts with nearly degenerate d orbitals Fe's Mössbauer splittings were mostly 1.6 to 3 times too large."}, "notes": ["The gradients are for atoms at rest. Vzz is the tensor's principal value of largest size. A coupling is the size of eQVzz/h, for the isotope's tabulated quadrupole moment Q (Stone, IAEA, INDC(NDS)-0833, 2021).", "Spin–orbit coupling is left out, which can move the gradients at and beside U. In our tests it moved some heavy elements' by next to nothing, and Bi's in Bi₂Se₃ by over half.", "The gradients are those of the magnetic state, whose order, uneven filling of the orbitals or slight distortion can give a site a gradient or an asymmetry that the structure's symmetry forbids. Where it makes a site's atoms differ, the largest is given. An NQR line leaves out the hyperfine field of that order, which would split it.", "The remaining notes are on the crystal's structure and ground state.", "A partly filled 5f shell has several states in r²SCAN, and a calculation can end in one that is up to 0.1 eV per atom above the lowest, with another gap and another ranking of the magnetic orders. In our tests, r²SCAN's volumes for metals with moments on uranium ran from 4% too small to 7% too large.", "DFT can miss strong correlation in the 5f bands of uranium, so the real states at the Fermi level may be quite different.", "r²SCAN can give a metal moments that are too large, or that the real one lacks, and can choose the wrong order."], "caution": "The crystal's structure or ground state is in some doubt; see the notes after the results.", "structure": {"cell": {"a": 4.288}, "sites": [["U", "1a", 0, 0, 0], ["Al", "3c", 0, 0.5, 0.5]], "relaxed_in": "r²SCAN", "starting_structure": "a calculated one from the Materials Project"}, "values": {"sites": {"U": {"Vzz_1e21_V_per_m2": 0.0}, "Al": {"Vzz_1e21_V_per_m2": 2.74, "asymmetry": 0.0, "Vzz_axis": "along ⟨100⟩", "isotope": "27Al", "quadrupole_coupling_size_MHz": 9.72, "highest_NQR_line_MHz": 2.92}}}, "ground_state": {"method": "r²SCAN", "program": "dft", "energy_above_hull_meV_per_atom": 0, "magnetic_order": "antiferromagnetic"}, "notes_on_the_results": {"notes": ["Among the atoms of Al, Vzz lies along 3 different directions.", "By Löwdin's projections, Al's p orbital along the axis of Vzz holds 0.57 electrons, and the two across it 0.69 each on average. These counts move charge from anions to cations, so they compare only between sites with like neighbours, and to about 0.03 electron. In our tests an imbalance of under 0.2 electron followed the gradient poorly.", "The remaining notes are on the crystal's structure and ground state.", "The ground state's moments on uranium are the spins alone, without the orbital moments that spin–orbit coupling brings. The real moments on uranium, and their order, may be quite different, and in many such metals they vanish."]}, "run_times": {"this_property": ["r²SCAN single point with electric field gradients (8 atoms, 14×14×14 k-mesh, spin-polarised): 27 s on 16 vCPUs (AMD EPYC).", "r²SCAN single point with electric field gradients (8 atoms, 11×11×11 k-mesh, spin-polarised): 32 s on 4 vCPUs (AMD EPYC).", "r²SCAN single point (8 atoms, 8×8×8 k-mesh, spin-polarised): 21 s on 4 vCPUs (AMD EPYC).", "Together these used 11 vCPU-minutes."]}}